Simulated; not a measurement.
{"formula": "YTiO3", "space_group": "Pnma", "property": "the elastic constants, and the bulk, shear and Young's moduli", "method": {"name": "small strains, starting from the crystal as relaxed in revPBE+D3", "program": "our DFT code", "run_in": "revPBE+D3", "as_run": ["Our DFT code strained the relaxed crystal, in revPBE+D3."], "in_general": "The cell is strained slightly along each independent direction, its atoms are relaxed, and the elastic constants are read from the stresses, in the ground state's own method and magnetic order. The moduli are Hill's means for a dense polycrystal at 0 K. They say how a perfect crystal gives at first, and nothing of when it yields or breaks. Our DFT code, VASP or ABINIT gives the forces and stresses, and our own scripts fit the constants to them. Outside our DFT code they also relax the atoms, and they correct VASP's stress for its cutoff.", "caveats": ["The ground state's runs didn't search the filling of the open d or f shell, so a state of lower energy, perhaps with a gap, may have been missed."]}, "notes": ["Our DFT code strained the relaxed crystal, in revPBE+D3."], "structure": {"cell": {"a": 5.681, "b": 7.605, "c": 5.281}, "sites": [["Y", "4c", 0.0735, 0.25, 0.4766], ["Ti", "4a", 0, 0, 0], ["O", "4c", 0.4549, 0.25, 0.6227], ["O", "8d", 0.1963, 0.5577, 0.6881]], "relaxed_in": "revPBE+D3", "starting_structure": "a measured one from the Crystallography Open Database"}, "values": {"bulk_modulus_in_GPa": 189, "shear_modulus_in_GPa": 82, "Young's_modulus_in_GPa": 214}, "notes_on_the_results": {"notes": ["Elastic constants in GPa (atoms relaxed under strains of about 2%, x along a and y in the plane of a and b): C₁₁ = 320, C₁₂ = 142, C₁₃ = 158, C₂₂ = 286, C₂₃ = 108, C₃₃ = 288, C₄₄ = 68.5, C₅₅ = 84.6, C₆₆ = 98.4.", "A polycrystal, by Hill's mean: bulk modulus 189 GPa, shear modulus 81.7 GPa, Young's modulus 214 GPa, Poisson's ratio 0.31."]}, "run_times": {"this_calculation": ["Our DFT code, revPBE+D3 relaxation in a fixed cell for the elastic constants, 7 runs (20 atoms, 1,404 k-points, spin-polarised): from 71 s (2 steps) to 11 min (5 steps) on 16 vCPUs, summing to 39 min."]}}